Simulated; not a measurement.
{"formula": "Cs2SO4", "space_group": "Pnma", "property": "a first look at the phonon spectrum and its stability", "method": {"name": "harmonic phonons in a learned potential, starting from the crystal as relaxed in r²SCAN", "program": "the learned potential PET-MAD", "settings": {"potential": "PET-MAD"}, "run_in": "PET-MAD", "by_quantity": ["standard entropy: PET-MAD, harmonic, on a structure that the potential relaxed and DFT didn't, at 298 K", "heat capacity: PET-MAD, harmonic, at constant volume, on a structure that the potential relaxed and DFT didn't, at 298 K", "highest phonon at Γ without LO–TO splitting: PET-MAD, harmonic, on a structure that the potential relaxed and DFT didn't"], "in_general": "The potential, and not DFT, relaxes the crystal. Force constants come from moving each atom in a supercell. A potential has no electric fields or spins, so the LO–TO splitting is missing. In PET-MAD, 14 of 217 non-magnetic crystals known at room temperature have imaginary modes, and nine in ten of the stable ones' entropies lie within 8% of measured ones (CRC Handbook; Robie and Hemingway, 1995). The potential gives the forces, and no DFT is run. Our own scripts relax the crystal, and find the force constants and frequencies at the calculated wavevectors. phonopy interpolates, and the scripts sum over its modes."}, "notes": ["Harmonic phonons in the learned potential PET-MAD, which learned r²SCAN, from moving each atom in a supercell at least 12 Å across. The potential itself relaxed the crystal, to 20.12 Å³ per atom, and every value here is for that structure, which DFT didn't relax. The potential has no electric fields, so a polar insulator's LO–TO splitting is missing, and the top of its spectrum may be too low.", "Dispersion: every mode's frequency in cm⁻¹ along three lines from Γ, in the reciprocal axes of the conventional cell, up to the wave that doubles the primitive cell. A point with * is interpolated."], "caution": "Some of these results are doubtful; see the notes after them.", "values": {"has_no_imaginary_phonon_by_a_learned_potential": true, "lowest_optical_phonon_at_Γ_(negative_if_imaginary)_by_a_learned_potential_in_cm⁻¹": 37, "highest_phonon_at_Γ_without_the_LO_shift_by_a_learned_potential_in_cm⁻¹": 1124, "lowest_phonon_among_the_waves_that_double_the_cell_(negative_if_imaginary)_by_a_learned_potential_in_cm⁻¹": 25, "most_imaginary_phonon_(negative_or_0_if_there_is_none)_by_a_learned_potential_in_cm⁻¹": 0, "top_of_the_phonon_spectrum_by_a_learned_potential_in_cm⁻¹": 1147, "mean_phonon_frequency_by_a_learned_potential_in_cm⁻¹": 375, "ratio_of_the_lowest_phonon_gap's_upper_edge_to_its_lower_(1_if_there_is_no_gap)_by_a_learned_potential": 2.74, "zero-point_energy_by_a_learned_potential_in_meV_per_atom": 69.8, "vibrational_entropy_at_298_K_by_a_learned_potential_in_J/(K·mol_of_atoms)": 30.3, "harmonic_heat_capacity_at_298_K_by_a_learned_potential_in_J/(K·mol_of_atoms)": 18.4}, "structure": {"cell": {"a": 8.279, "b": 6.259, "c": 10.961}, "sites": [["Cs", "4c", 0.0122, 0.25, 0.1983], ["Cs", "4c", 0.3263, 0.25, 0.9086], ["S", "4c", 0.2588, 0.25, 0.5828], ["O", "4c", 0.2027, 0.25, 0.4537], ["O", "4c", 0.4376, 0.25, 0.5881], ["O", "8d", 0.1949, 0.0561, 0.6449]], "relaxed_in": "r²SCAN", "starting_structure": "a measured one from the Crystallography Open Database"}, "notes_on_the_results": {"notes": ["Stability: no mode is imaginary at the wavevectors that were calculated. Between them the interpolation dips to 24i cm⁻¹ in a few modes, which is probably its own error.", "At Γ the optical modes are at 37, 44, 49, 50, 50, 51, 53, 55, 56, 56, 57, 58, 61, 62, 62, 67, 68, 69, 72, 78, 81, 89, 91, 97, 102, 104 (×2), 104, 108, 109, 109, 110, 114, 115, 116, 120, 121, 121, 123, 124, 127, 127, 130, 130, 138, 424, 426, 427, 430, 431, 431, 433, 434, 582, 583, 585, 586, 586 (×2), 587, 587, 591, 592, 593, 598, 948, 949, 949, 952, 1066, 1068, 1069, 1072 (×2), 1072, 1077, 1090, 1103, 1107, 1124 and 1124 cm⁻¹. The whole spectrum's top is 1147 cm⁻¹.", "On the zone's boundary, where a wave doubles the cell, the lowest mode at each point is 25 cm⁻¹ at q = (0, 0, 1/2), 32 cm⁻¹ at q = (1/2, 0, 1/2), 32 cm⁻¹ at q = (1/2, 0, 0), 40 cm⁻¹ at q = (0, 1/2, 0), 41 cm⁻¹ at q = (1/2, 1/2, 0), 42 cm⁻¹ at q = (1/2, 1/2, 1/2) and 43 cm⁻¹ at q = (0, 1/2, 1/2). The softest has 77% of its kinetic energy on Cs and 16% on O, and moves the atoms mostly along a. Here q is in the reciprocal axes of the conventional cell.", "Branches, with each element's share of their kinetic energy: 48 from 0 to 155 cm⁻¹ (50% Cs, 42% O); 8 from 424 to 437 cm⁻¹ (100% O); 12 from 578 to 602 cm⁻¹ (79% O, 21% S); 4 from 945 to 952 cm⁻¹ (100% O); 12 from 1062 to 1147 cm⁻¹ (55% O, 45% S). The widest gap between them spans 343 cm⁻¹. The lowest gap runs from 155 to 424 cm⁻¹, and the frequency of its upper edge is 2.74 times that of its lower edge.", "The mean frequency is 375 cm⁻¹. By element it is 63 for Cs, 654 for S and 462 for O. At 298 K the root-mean-square displacement along one axis, averaged over all directions, is 0.156 Å for Cs, 0.141 Å for S and 0.174 Å for O. No displacement here counts as a value, and each may be far off, since they rest on the longest waves, which the interpolation makes too soft.", "The zero-point energy is 69.8 meV per atom, and the vibrational free energy, with it, is 16 meV per atom at 298 K, −102 at 600 K and −314 at 1000 K. At 298 K the entropy is 30.3 and the heat capacity at constant volume 18.4 J/(K·mol of atoms), which is 74% of 3R. These leave out anharmonicity, thermal expansion and any part of the electrons or spins.", "Along (ζ, 0, 0), ζ = 0: 0 (×3), 37, 44, 49, 50, 50, 51, 53, 55, 56, 56, 58, 58, 61, 62, 62, 67, 68, 69, 72, 78, 81, 89, 91, 97, 102, 104 (×2), 104, 108, 109, 109, 110, 114, 115, 116, 120, 121, 121, 123, 124, 127, 127, 130, 130, 138, 424, 426, 427, 430, 431, 431, 433, 434, 582, 583, 585, 586, 586 (×2), 587, 587, 591, 592, 593, 598, 948, 949, 949, 952, 1066, 1068, 1069, 1072 (×2), 1072, 1077, 1090, 1103, 1107, 1124, 1124; ζ = 1/4*: 20i, 16, 18, 35, 38, 45, 45, 49, 50, 51, 55, 55, 56, 57, 58, 62, 64, 64, 67, 68, 71, 74, 75, 81, 88, 91, 92, 96, 97, 102, 103, 103, 107, 111, 114, 114, 117, 118, 120, 123, 125, 126, 128, 129, 129, 133, 145, 154, 424, 426, 427, 430, 431, 432, 433, 433, 580, 583, 584, 586, 586, 586, 587 (×2), 589, 592, 599, 602, 946, 947, 950, 952, 1067, 1069, 1069, 1071, 1071, 1072, 1079, 1101, 1107, 1112, 1124, 1140; ζ = 1/2: 32 (×2), 33 (×2), 43 (×2), 50 (×2), 52 (×2), 53 (×2), 57 (×2), 58 (×2), 64 (×2), 68 (×2), 69 (×2), 82 (×2), 93 (×2), 97 (×2), 101 (×2), 102 (×2), 114 (×2), 115 (×2), 119 (×2), 121 (×2), 125 (×2), 129 (×2), 131 (×2), 147 (×2), 425 (×2), 429 (×2), 431 (×2), 433 (×2), 582 (×2), 585 (×2), 586 (×2), 587 (×2), 593 (×2), 600 (×2), 947 (×2), 949 (×2), 1068 (×2), 1070 (×2), 1071 (×2), 1089 (×2), 1117 (×2), 1144 (×2).", "Along (0, ζ, 0), ζ = 0: as above; ζ = 1/4*: 23, 23, 39, 41, 44, 49, 50, 51, 51, 54, 54, 55, 56, 57, 59, 59, 60, 64, 65, 68, 69, 79, 80 (×2), 90, 93, 99, 102, 103, 104, 107, 108, 108, 108, 113, 117, 118, 119, 119, 120, 121, 122, 127, 128, 129, 132, 134, 136, 424, 425, 426, 428, 433, 434, 435, 436, 579, 580, 581, 582, 588, 590, 590, 591, 592, 594, 596, 597, 947, 947, 948, 950, 1065, 1069, 1073, 1074, 1076, 1077, 1094, 1097, 1103, 1103, 1118, 1120; ζ = 1/2: 40 (×2), 43 (×2), 48 (×2), 50 (×2), 53 (×2), 53 (×2), 56 (×2), 58 (×2), 64 (×2), 68 (×2), 74 (×2), 77 (×2), 90 (×2), 102 (×2), 104 (×2), 105 (×2), 110 (×2), 117 (×2), 121 (×2), 121 (×2), 123 (×2), 125 (×2), 133 (×2), 143 (×2), 425 (×2), 426 (×2), 436 (×2), 437 (×2), 582 (×2), 584 (×2), 589 (×2), 589 (×2), 594 (×2), 595 (×2), 945 (×2), 948 (×2), 1068 (×2), 1069 (×2), 1080 (×2), 1098 (×2), 1106 (×2), 1123 (×2).", "Along (0, 0, ζ), ζ = 0: as above; ζ = 1/4*: 13, 14, 24, 33, 39, 46, 50, 51, 53, 53, 54, 55, 58, 58, 59, 59, 61, 61, 64, 66, 68, 70, 78, 82, 89, 91, 101, 101, 102, 103, 106, 108, 109, 112, 112, 114, 114, 117, 120, 121, 121, 125, 127, 127, 129, 129, 134, 147, 424, 426, 428, 430, 430, 431, 433, 434, 582, 584, 584, 586, 586, 586, 587 (×2), 590, 593, 594, 598, 946, 948, 951, 951, 1067, 1068, 1069, 1072 (×2), 1073, 1093, 1093, 1102, 1111, 1121, 1135; ζ = 1/2: 25 (×2), 27 (×2), 45 (×2), 51 (×2), 52 (×2), 53 (×2), 59 (×2), 60 (×2), 60 (×2), 66 (×2), 66 (×2), 81 (×2), 90 (×2), 102 (×2), 103 (×2), 107 (×2), 111 (×2), 114 (×2), 116 (×2), 119 (×2), 124 (×2), 126 (×2), 128 (×2), 151 (×2), 425 (×2), 429 (×2), 431 (×2), 433 (×2), 584 (×2), 586 (×2), 586 (×2), 587 (×2), 591 (×2), 596 (×2), 947 (×2), 950 (×2), 1069 (×2), 1070 (×2), 1072 (×2), 1097 (×2), 1116 (×2), 1130 (×2)."], "on_the_method": {"caveats": ["Stability: no mode is imaginary at the wavevectors that were calculated. Between them the interpolation dips to 24i cm⁻¹ in a few modes, which is probably its own error."]}}, "run_times": {"this_calculation": ["The learned potential PET-MAD, relaxation, and finite-displacement phonons in a supercell (224 atoms, 168 displacements): 85 s on 4 vCPUs (AMD EPYC).", "phonopy, phonon spectrum and thermal properties from given force constants (28 atoms): 3 s on 4 vCPUs (AMD EPYC).", "phonopy, phonon dispersion from given force constants (28 atoms): 2 s on 4 vCPUs (AMD EPYC).", "Together these used 6.0 vCPU-minutes."]}}